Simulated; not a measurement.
{"formula": "AlH3", "space_group": "R-3c", "property": "relaxed structure and ground state", "method": {"name": "PBEsol", "program": "dft", "in_general": "The crystal is relaxed with density functional theory in a plane-wave PAW code, using PBEsol, a GGA functional, with spin. DFT starts from a learned potential's guess (PET-MAD or PET-OMat) where that lies near the starting structure, and from the starting structure too where the guess goes far. A few collinear magnetic orders are tried wherever a moment survives, and the relaxation keeps the starting symmetry unless such an order lowers it. All this is at 0 K, for perfectly ordered crystals, without zero-point energy, spin–orbit coupling, a Hubbard U or long-range dispersion forces."}, "values": {"volume_Å3_per_atom": 8.01, "density_g_per_cm3": 1.55, "formation_energy_eV_per_atom": -0.032, "band_gap_eV": 2.36, "least_direct_gap_eV": 2.5, "magnetic_order": "none"}, "structure": {"cell": {"a": 4.342, "c": 11.778}, "sites": [["Al", "6b", 0, 0, 0], ["H", "18e", 0.3472, 0, 0.25]], "relaxed_in": "PBEsol", "starting_structure": "a calculated one from the Materials Project", "before_relaxation": {"space_group": "R-3c", "cell": {"a": 4.407, "c": 11.711}, "sites": [["Al", "6b", 0, 0, 0], ["H", "18e", 0.3674, 0, 0.25]]}}, "notes_on_the_results": {"notes": ["Relaxed AlH₃: space group R-3c, 8 atoms in the primitive cell, 8.01 Å³ per atom, 1.55 g/cm³", "Neighbours: Al has 6 H at 1.72 Å [AlH₆ octahedron]. H has 2 Al at 1.72 Å (135° apart). The shortest Al–Al distance is 3.18 Å.", "Formation energy: −0.032 eV per atom, from fcc Al (space group Fm-3m) and H₂ molecules.", "Magnetism: no moments survive from a start with parallel spins.", "Band gap (PBEsol): 2.36 eV, indirect, from a point near k = (0.19, 0.16, 0.83) to Γ. The least direct gap is 2.50 eV, at Γ. Here k is in the reciprocal axes of the conventional cell."]}, "run_times": {"this_calculation": ["PBEsol single point, 2 runs (8 atoms): 3 s (5×5×5 k-mesh, spin-polarised) and 4 s (9×9×9 k-mesh) on 4 vCPUs (AMD EPYC).", "PBEsol relaxation (8 atoms, 5×5×5 k-mesh, 7 steps): 4 s on 4 vCPUs (AMD EPYC).", "PBEsol single point with band energies, 3 runs (8 atoms, 162 k-points): from 3 s (bands at 32 k-points) to 4 s (bands at 95 k-points) on 4 vCPUs (AMD EPYC), summing to 10 s.", "Together these used 84 vCPU-seconds."]}}